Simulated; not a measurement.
{"formula": "CrMo2S4", "space_group": "C2/c", "property": "electric field gradients and quadrupole couplings", "method": {"name": "r²SCAN", "program": "dft", "known_error": "In our tests on 74 crystals, none a known magnet or with a U, 83 quadrupole couplings lay typically 10% from the measured ones, but small ones can be far off, and in four salts with nearly degenerate d orbitals Fe's Mössbauer splittings were mostly 1.6 to 3 times too large."}, "notes": ["The gradients are for atoms at rest. Vzz is the tensor's principal value of largest size. A coupling is the size of eQVzz/h, for the isotope's tabulated quadrupole moment Q (Stone, IAEA, INDC(NDS)-0833, 2021). A site's number counts its element's sites in the structure's order.", "The gradients are those of the magnetic state, whose order, uneven filling of the orbitals or slight distortion can give a site a gradient or an asymmetry that the structure's symmetry forbids. Where it makes a site's atoms differ, the largest is given. An NQR line leaves out the hyperfine field of that order, which would split it.", "The remaining notes are on the crystal's structure and ground state.", "A measured crystal that otherwise matches it is reported with a distortion to a lower symmetry, which the calculated one lacks.", "Without a U, r²SCAN can turn an insulating sulfide or selenide with moments into a metal, as r²SCAN did GaV₄S₈ in our tests, though most such metals had no gap in HSE06 either.", "r²SCAN can give a metal moments that are too large, or that the real one lacks, and can choose the wrong order."], "caution": "Some of these results are doubtful; see the notes after them.", "structure": {"cell": {"a": 11.926, "b": 6.577, "c": 13.009, "beta": 113.9}, "sites": [["Cr", "8f", 0.2405, 0.1236, 0.2482], ["Mo", "8f", 0.0891, 0.1501, 0.992], ["Mo", "8f", 0.0977, 0.4006, 0.4936], ["S", "8f", 0.0151, 0.1285, 0.1339], ["S", "8f", 0.0356, 0.3803, 0.646], ["S", "8f", 0.2378, 0.1321, 0.8878], ["S", "8f", 0.2491, 0.3793, 0.3951]], "relaxed_in": "r²SCAN", "starting_structure": "a calculated one from the Open Quantum Materials Database"}, "values": {"sites": {"Cr": {"Vzz_1e21_V_per_m2": -1.78, "asymmetry": 0.34, "isotope": "53Cr", "quadrupole_coupling_size_MHz": 6.44, "highest_NQR_line_MHz": 3.28}, "Mo1": {"Vzz_1e21_V_per_m2": -1.7, "asymmetry": 0.26, "isotope": "95Mo", "quadrupole_coupling_size_MHz": 0.903, "highest_NQR_line_MHz": 0.267}, "Mo2": {"Vzz_1e21_V_per_m2": -1.73, "asymmetry": 0.97, "isotope": "95Mo", "quadrupole_coupling_size_MHz": 0.92, "highest_NQR_line_MHz": 0.244}, "S1": {"Vzz_1e21_V_per_m2": -3.38, "asymmetry": 0.88, "Vzz_axis": "at 32° to its shortest bond (to Mo)", "isotope": "33S", "quadrupole_coupling_size_MHz": 5.67, "highest_NQR_line_MHz": 3.18}, "S2": {"Vzz_1e21_V_per_m2": 2.8, "asymmetry": 0.98, "isotope": "33S", "quadrupole_coupling_size_MHz": 4.7, "highest_NQR_line_MHz": 2.7}, "S3": {"Vzz_1e21_V_per_m2": 1.5, "asymmetry": 0.91, "Vzz_axis": "at 67° to its shortest bond (to Mo)", "isotope": "33S", "quadrupole_coupling_size_MHz": 2.51, "highest_NQR_line_MHz": 1.42}, "S4": {"Vzz_1e21_V_per_m2": 1.46, "asymmetry": 0.19, "Vzz_axis": "at 46° to its shortest bond (to Cr)", "isotope": "33S", "quadrupole_coupling_size_MHz": 2.44, "highest_NQR_line_MHz": 1.23}}}, "ground_state": {"method": "r²SCAN", "program": "dft", "energy_above_hull_meV_per_atom": 16, "magnetic_order": "ferromagnetic"}, "notes_on_the_results": {"notes": ["By Löwdin's projections, S1's p orbital along the axis of Vzz holds 1.53 electrons, and the two across it 1.46 each on average; S2's p orbital along the axis of Vzz holds 1.44 electrons, and the two across it 1.47 each on average; S3's p orbital along the axis of Vzz holds 1.49 electrons, and the two across it 1.55 each on average. These counts move charge from anions to cations, so they compare only between sites with like neighbours, and to about 0.03 electron. In our tests an imbalance of under 0.2 electron followed the gradient poorly.", "At Cr, Mo1 and Mo2, a coarser mesh of k-points may change the gradient by up to a quarter, or by 0.04 × 10²¹ V/m² where it is small.", "Where the asymmetry is near 1, Vzz's sign and axis say little."]}, "run_times": {"this_property": ["r²SCAN single point with electric field gradients, 2 runs (28 atoms, spin-polarised): 52 s (120 k-points) and 71 s (240 k-points) on 16 vCPUs (AMD EPYC).", "r²SCAN single point (28 atoms, 240 k-points, spin-polarised): 4.3 min on 16 vCPUs (Intel Xeon).", "Together these used 1.7 vCPU-hours."]}}